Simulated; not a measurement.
{"formula": "Ra2CuV2F12", "space_group": "P1", "property": "magnetic ground state among collinear orders", "method": {"name": "r²SCAN+U (U = 1 eV on V)", "program": "dft", "known_error": "On oxides and halides with a U in our tests, it told rightly whether a magnet has a net moment or is an antiferromagnet in 158 of 184, missed measured ordered moments by 0.3 μB on average, and gave an order to 10 of 11 that really have none."}, "notes": ["The moments are spins alone, and a site's is that within a sphere whose radius is about 0.4 of its atom's shortest bond.", "A label such as V1 counts that element's sites, in the structure's order.", "The values with spin–orbit coupling rest on a further run, with no atom moved and the spins started along c. All the others leave it out.", "Nearly all the compounds of Ra from which the hull is built are copies of like elements' compounds, so a missing competing phase is likelier than usual."], "caution": "Some of these results are doubtful; see the notes after them.", "structure": {"cell": {"a": 5.369, "b": 7.092, "c": 7.546, "alpha": 64.74, "beta": 70.57, "gamma": 72.73}, "sites": [["Ra", "1a", 0, 0, 0], ["Ra", "1a", 0.4161, 0.5859, 0.5344], ["Cu", "1a", 0.6506, 0.0189, 0.5985], ["V", "1a", 0.2041, 0.295, 0.2708], ["V", "1a", 0.7512, 0.5731, 0.9334], ["F", "1a", 0.0915, 0.409, 0.0063], ["F", "1a", 0.1712, 0.5745, 0.2616], ["F", "1a", 0.2554, 0.0206, 0.2667], ["F", "1a", 0.3052, 0.182, 0.5314], ["F", "1a", 0.4391, 0.7263, 0.8357], ["F", "1a", 0.5387, 0.1315, 0.8035], ["F", "1a", 0.5795, 0.3181, 0.1189], ["F", "1a", 0.6775, 0.697, 0.1262], ["F", "1a", 0.738, 0.8871, 0.4131], ["F", "1a", 0.8405, 0.2919, 0.4104], ["F", "1a", 0.8725, 0.4458, 0.7356], ["F", "1a", 0.9397, 0.8132, 0.7348]], "relaxed_in": "r²SCAN+U (U = 1 eV on V)", "starting_structure": "a guess, made by putting other elements into another crystal's structure, with its cell estimated from like compounds, by learned potentials and a fit to DFT's volumes"}, "values": {"magnetic_order": "antiferromagnetic", "kind_of_order_is_decided_in_this_method": true, "net_moment_μB_per_formula_unit": 0.0, "site_moments_μB": {"Cu": [0.74, -0.74], "V1": [1.5, -1.5], "V2": [1.49, -1.49], "F6": [0.07, -0.07], "F9": [0.06, -0.06]}, "with_spin_orbit": {"sizes_of_spin_moments_μB": {"Cu": 0.74, "V": 1.5}}, "without_it_on_the_same_k_points": {"sizes_of_spin_moments_μB": {"Cu": 0.74, "V": 1.5}}, "list_of_orders": [{"order": "spins opposed in all of the Cu–V2 pairs at 3.12 Å, all of the Cu–V1 pairs at 3.64 Å, all of the V1–V2 pairs at 3.64 Å, none of the Cu–V2 pairs at 4.85 Å and all of the V1–V2 pairs at 5.68 Å", "energy_meV_per_magnetic_atom": -0.9}, {"order": "the ground state's order (spins opposed in all of the Cu–V2 pairs at 3.12 Å, all of the Cu–V1 pairs at 3.64 Å, all of the V1–V2 pairs at 3.64 Å, none of the Cu–V2 pairs at 4.85 Å and none of the V1–V2 pairs at 5.68 Å)", "energy_meV_per_magnetic_atom": -0.9}, {"order": "spins opposed in all of the Cu–V2 pairs at 3.12 Å, none of the Cu–V1 pairs at 3.64 Å, half of the V1–V2 pairs at 3.64 Å, all of the Cu–V2 pairs at 4.85 Å and all of the V1–V2 pairs at 5.68 Å", "energy_meV_per_magnetic_atom": 0.0}, {"order": "Cu opposed to V (spins opposed in all of the Cu–V2 pairs at 3.12 Å, all of the Cu–V1 pairs at 3.64 Å, none of the V1–V2 pairs at 3.64 Å, all of the Cu–V2 pairs at 4.85 Å and none of the V1–V2 pairs at 5.68 Å)", "energy_meV_per_magnetic_atom": 0}]}, "ground_state": {"method": "r²SCAN+U", "program": "dft", "energy_above_hull_meV_per_atom": 0}, "notes_on_the_results": {"notes": ["By their coarse meshes of k-points, the list's energies can be several meV off.", "The lowest orders that were compared lie within 1 meV per magnetic atom of each other, so in this method the crystal would order only below about 10 K, if at all, unless other pairs of spins couple more strongly.", "Spins are opposed in all of the Cu–V2 pairs at 3.12 Å and in all of the Cu–V1 pairs at 3.57 Å. The spins form alternating (001) layers, 2.2 Å apart.", "This is the lowest state found from 33 collinear starts. The list's distances and energies, per Cu or V atom, are from rougher runs with fewer k-points, on the structure relaxed from parallel spins. With the full k-points, and relaxed only where that promised a gain, this state lies 1.0 meV per Cu or V atom below the state that parallel spins led to. Relaxing this order promised next to no gain, so its structure is the one to which the parallel start relaxed. Some spins of a parallel start turned over by themselves, so there is no relaxed parallel state to compare with. The list leaves out further states, from 0.0 up.", "The electrons with a U may settle in several states, and this is the lowest that a search found in this cell.", "The crystal has moments on Cu, which has no U, and in our tests on such compounds the gap in r²SCAN+U was typically a third of HSE06's."]}}